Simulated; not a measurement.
{"material": "amorphous SiO₂/largely crystalline HfO₂ with an oxide layer of 50% Ce and 50% Mg", "family": "dipole layers between amorphous silica and largely crystalline hafnia", "design": {"dopant": "Ce", "codopant": "Mg", "share": 50}, "added_cations_1e14_per_cm2": {"Ce": 3.63, "Mg": 3.63}, "method": "Learned potentials made this structure. NEP89 quenched the two films, and PET-MAD relaxed them, and then, with every mass set to 25 u, melted the middle of the stack at 5000 K, held it at 3200 K for 4.5 ps, cooled it to 1400 K in 9 ps and then to 100 K, and relaxed it. r²SCAN at 500 eV (PAW, Γ point, dipole correction) then relaxed it for up to 12 steps, towards 0.12 eV/Å. Atoms tagged 0 stayed where the potentials put them, and those tagged 2 moved as one body. The undoped stacks' and crystalline oxides' values were calculated beforehand in the DFT code, with the same PAW files. A threshold shift is the vacuum step of a blank, which is the same stack with a layer of HfO₂, less this stack's.", "check_against_measurements": "This method missed its check: for six elements, differences between mean shifts were 0.32 V off, where 0.25 was allowed and predicting no change gives 0.44. That supports a large change's direction, and not its size. The other quantities are unchecked. No measured shift was compared for Ce.", "limits": "There is no silicon channel, gate metal or fixed charge, and the layer was put at the interface by hand. The potentials have no explicit long-range electrostatics. PET-MAD's energies favour large dipoles more than r²SCAN's do, so it probably exaggerates differences between layers. The slab's free faces can set its gap. The melt's height is fixed by an assumed volume for each oxide, which the added thickness mostly repeats.", "note": "This is one small glass. Its step scatters from glass to glass by 0.6 to 1.2 V, depending on the layer, so only the mean of many is a prediction. A state's shares are as the DFT code divides it among the atoms, and another division would give other shares.", "zero_of_the_shifts": "The blank only adds HfO₂ to HfO₂, which should shift nothing, yet its vacuum step lies 0.26 ± 0.05 V from that of the stack with no layer, for an unknown cause. So the zero of these shifts is unsure by about that much, and those from the blank were mostly more negative than the measured ones.", "threshold_shift_of_all_cells_V": {"mean": -0.422, "standard_error": 0.064, "cells": 125, "mean_from_the_stack_with_no_layer": -0.147}, "r2SCAN": {"vacuum_step_hafnia_less_silica_eV": -2.23, "slab_gap_eV": 1.038, "highest_filled_state_shares": {"Si": 0.04, "O": 0.94, "Hf": 0.0, "Mg": 0.02, "Ce": 0.0}, "lowest_empty_state_shares": {"Si": 0.0, "O": 0.04, "Hf": 0.0, "Mg": 0.0, "Ce": 0.96}, "threshold_shift_V": 0.208, "largest_force_left_eV_per_angstrom": 2.243, "dopants": {"Ce": {"effective_coordination_number": 4.69, "oxygen_bond_angstrom": 2.206, "share_of_its_oxygens_on_Si": 0.39, "share_of_its_oxygens_on_Hf": 0.56}, "Mg": {"effective_coordination_number": 4.06, "oxygen_bond_angstrom": 1.985, "share_of_its_oxygens_on_Si": 0.64, "share_of_its_oxygens_on_Hf": 0.29}}, "Si_O_Si_bridges": 39, "oxygens_on_one_Si": 18, "O_O_bonds": 0}, "structure_from_the_learned_potentials": {"cell_angstrom": [10.5, 10.5, 29.0], "elements": "Si O Si O Si O Si Si O O O Si O Si O O O Si O O O O Si O Si O O O O Si O O O O O O Si Si Si Si Si O O O O O Si O O O O O O O O O Si O O O Si Si O O O Si O Si O O Si Si O O Hf Hf O O Hf O Hf O O O O Hf Hf O Hf O Hf O O Hf O O O O O Hf O Hf O O O O Hf O O O O Hf O O Hf O O Hf Hf O O Hf O Hf Hf O Hf O O O Hf O O O Hf O O O O O O Hf Hf O O Mg Mg O O Ce O Mg Ce O O O O Ce O Mg O Ce O O", "tags": "01010000111111011111110110011001001011101000011110000010000101001101001012122112212112211222111221112121111122121111221112221212122122122212122211111111111111111111", "positions_angstrom": [[3.743, 9.258, 7.381], [9.42, 5.585, 15.972], [0.996, 9.025, 6.54], [0.799, 2.354, 11.366], [5.669, 6.847, 7.547], [3.729, 0.395, 7.595], [1.188, 6.043, 6.22], [9.689, 3.949, 5.989], [2.258, 0.595, 12.724], [3.729, 8.844, 11.914], [8.618, 10.429, 10.467], [8.699, 1.167, 9.434], [10.406, 8.036, 15.664], [10.056, 3.321, 11.042], [6.398, 7.084, 8.972], [6.442, 5.756, 16.338], [5.12, 6.215, 11.749], [6.382, 7.185, 15.534], [0.069, 4.572, 10.116], [6.742, 9.456, 12.436], [6.796, 4.406, 13.024], [8.278, 3.187, 14.793], [3.985, 4.706, 6.342], [9.126, 9.72, 12.968], [2.514, 3.442, 14.901], [5.349, 4.508, 5.416], [6.988, 3.467, 7.25], [8.911, 2.525, 10.256], [2.342, 3.157, 13.295], [10.188, 5.199, 8.655], [9.614, 4.097, 7.616], [9.327, 0.501, 15.358], [8.946, 6.193, 8.939], [3.477, 3.138, 6.58], [1.523, 7.314, 10.322], [4.702, 2.614, 8.662], [6.133, 4.967, 11.628], [9.424, 6.888, 14.952], [4.178, 3.314, 10.072], [4.295, 1.884, 7.277], [7.985, 3.314, 13.203], [2.595, 9.152, 6.232], [4.532, 5.652, 7.592], [8.241, 4.316, 5.284], [0.747, 9.041, 8.15], [3.25, 4.59, 10.0], [2.374, 9.642, 11.909], [8.233, 7.952, 10.834], [1.73, 9.931, 10.436], [8.18, 1.117, 6.245], [0.695, 7.567, 5.873], [9.844, 1.242, 8.255], [0.072, 10.287, 6.052], [0.232, 5.026, 5.403], [3.426, 2.152, 10.984], [2.716, 5.594, 5.817], [6.854, 4.629, 6.098], [5.634, 1.477, 6.465], [7.288, 1.22, 8.656], [5.552, 3.668, 10.879], [9.772, 1.103, 6.603], [8.18, 9.384, 11.646], [5.046, 8.304, 7.045], [3.22, 8.6, 8.774], [7.436, 5.472, 10.805], [7.74, 6.725, 9.862], [6.85, 6.189, 6.608], [1.722, 8.654, 9.423], [0.929, 5.877, 7.831], [10.278, 2.436, 5.805], [2.24, 2.119, 12.065], [7.044, 1.832, 7.16], [3.999, 10.177, 17.937], [3.037, 3.127, 21.704], [3.389, 0.152, 15.985], [1.788, 6.619, 23.29], [5.891, 4.874, 23.714], [6.574, 0.003, 18.701], [2.808, 10.158, 19.636], [0.641, 4.87, 23.716], [1.788, 3.121, 23.29], [9.606, 9.926, 18.052], [8.286, 3.121, 21.704], [6.377, 2.815, 19.366], [2.807, 9.122, 14.928], [9.7, 8.369, 22.186], [7.038, 3.122, 23.29], [9.066, 3.255, 17.685], [5.399, 1.588, 18.039], [0.644, 8.37, 23.71], [4.45, 8.373, 22.186], [5.565, 10.123, 21.9], [3.968, 3.142, 18.027], [2.649, 3.118, 19.516], [3.754, 4.499, 15.065], [0.643, 1.372, 23.713], [8.285, 6.625, 21.703], [4.152, 1.354, 19.978], [9.482, 4.806, 20.146], [0.733, 5.098, 17.39], [3.084, 4.875, 23.662], [5.422, 4.714, 18.265], [0.314, 6.618, 21.9], [2.557, 1.93, 15.545], [4.265, 8.48, 20.056], [1.782, 5.048, 19.358], [8.352, 9.938, 19.56], [1.833, 8.428, 19.18], [0.316, 3.122, 21.9], [3.035, 10.121, 21.702], [1.438, 10.316, 16.846], [9.701, 4.87, 22.187], [7.502, 1.777, 12.9], [1.587, 1.226, 19.503], [7.882, 4.235, 16.359], [9.149, 1.398, 19.878], [8.335, 1.375, 23.662], [1.787, 10.12, 23.287], [2.937, 6.696, 19.352], [1.324, 4.385, 15.536], [10.075, 6.634, 18.205], [9.701, 1.372, 22.186], [5.893, 1.372, 23.715], [7.037, 6.622, 23.289], [8.258, 3.263, 19.589], [3.085, 8.372, 23.66], [5.54, 8.63, 18.396], [3.085, 1.374, 23.655], [7.335, 5.16, 18.793], [8.332, 4.873, 23.658], [4.45, 4.873, 22.187], [4.652, 6.679, 18.203], [8.336, 8.372, 23.662], [8.285, 10.123, 21.705], [8.673, 6.608, 19.558], [5.564, 3.122, 21.902], [3.036, 6.622, 21.703], [5.894, 8.375, 23.713], [4.279, 4.833, 20.006], [0.312, 10.121, 21.9], [7.872, 7.475, 14.922], [4.453, 1.372, 22.184], [7.039, 10.122, 23.291], [5.564, 6.624, 21.899], [2.408, 6.288, 12.936], [5.328, 8.033, 12.544], [0.485, 8.376, 17.644], [9.926, 6.626, 13.489], [5.332, 0.806, 16.033], [3.004, 6.515, 14.822], [1.186, 8.808, 12.702], [0.683, 6.98, 12.127], [0.103, 1.323, 17.65], [5.22, 7.228, 14.404], [1.207, 3.15, 17.964], [7.231, 8.077, 19.246], [9.341, 3.763, 12.428], [7.488, 0.31, 14.356], [2.124, 6.521, 17.214], [3.233, 6.229, 10.994], [9.544, 8.387, 20.17], [0.486, 9.803, 14.44], [6.08, 8.449, 16.511], [6.254, 3.233, 16.966]]}, "structure_after_r2SCAN": {"cell_angstrom": [10.5, 10.5, 29.0], "elements": "Si O Si O Si O Si Si O O O Si O Si O O O Si O O O O Si O Si O O O O Si O O O O O O Si Si Si Si Si O O O O O Si O O O O O O O O O Si O O O Si Si O O O Si O Si O O Si Si O O Hf Hf O O Hf O Hf O O O O Hf Hf O Hf O Hf O O Hf O O O O O Hf O Hf O O O O Hf O O O O Hf O O Hf O O Hf Hf O O Hf O Hf Hf O Hf O O O Hf O O O Hf O O O O O O Hf Hf O O Mg Mg O O Ce O Mg Ce O O O O Ce O Mg O Ce O O", "tags": "01010000111111011111110110011001001011101000011110000010000101001101001012122112212112211222111221112121111122121111221112221212122122122212122211111111111111111111", "positions_angstrom": [[3.743, 9.258, 7.381], [9.276, 5.479, 15.492], [0.996, 9.025, 6.54], [0.818, 2.562, 11.67], [5.669, 6.847, 7.547], [3.729, 0.395, 7.595], [1.188, 6.043, 6.22], [9.689, 3.949, 5.989], [2.206, 0.713, 12.861], [3.682, 9.103, 11.962], [8.549, 10.343, 10.349], [8.705, 1.135, 9.408], [10.202, 7.984, 15.283], [10.033, 3.359, 11.095], [6.398, 7.084, 8.972], [6.349, 5.855, 15.964], [5.012, 6.26, 11.47], [6.326, 7.234, 15.092], [0.039, 4.569, 10.126], [6.543, 9.536, 12.221], [6.636, 4.51, 12.971], [7.953, 2.945, 14.574], [3.985, 4.706, 6.342], [8.892, 9.729, 12.835], [2.713, 3.686, 14.887], [5.349, 4.508, 5.416], [6.988, 3.467, 7.25], [9.021, 2.413, 10.304], [2.842, 3.359, 13.256], [10.188, 5.199, 8.655], [9.614, 4.097, 7.616], [8.962, 0.56, 15.179], [8.946, 6.193, 8.939], [3.477, 3.138, 6.58], [1.531, 7.355, 10.249], [4.702, 2.614, 8.662], [6.009, 4.999, 11.518], [9.308, 6.812, 14.507], [4.087, 3.24, 10.04], [4.295, 1.884, 7.277], [7.722, 3.284, 12.998], [2.595, 9.152, 6.232], [4.532, 5.652, 7.592], [8.241, 4.316, 5.284], [0.747, 9.041, 8.15], [3.077, 4.444, 9.911], [2.288, 9.785, 11.929], [8.079, 7.893, 10.838], [1.685, 10.015, 10.427], [8.18, 1.117, 6.245], [0.695, 7.567, 5.873], [9.844, 1.242, 8.255], [0.072, 10.287, 6.052], [0.232, 5.026, 5.403], [3.363, 2.046, 10.939], [2.716, 5.594, 5.817], [6.854, 4.629, 6.098], [5.634, 1.477, 6.465], [7.288, 1.22, 8.656], [5.403, 3.657, 10.898], [9.772, 1.103, 6.603], [8.003, 9.366, 11.509], [5.046, 8.304, 7.045], [3.22, 8.6, 8.774], [7.358, 5.367, 10.702], [7.71, 6.662, 9.837], [6.85, 6.189, 6.608], [1.73, 8.722, 9.417], [0.929, 5.877, 7.831], [10.278, 2.436, 5.805], [2.327, 2.255, 12.159], [7.044, 1.832, 7.16], [3.832, 10.384, 17.394], [2.819, 3.253, 21.208], [3.3, 0.249, 15.436], [1.57, 6.745, 22.795], [5.673, 4.999, 23.218], [6.417, 0.06, 18.07], [2.644, 10.255, 19.154], [0.423, 4.996, 23.221], [1.57, 3.247, 22.795], [9.456, 9.98, 17.629], [8.068, 3.246, 21.209], [6.259, 2.56, 19.081], [2.917, 8.947, 14.842], [9.482, 8.495, 21.69], [6.82, 3.247, 22.795], [8.863, 3.312, 17.274], [5.22, 1.717, 17.747], [0.426, 8.496, 23.215], [4.232, 8.499, 21.69], [5.347, 10.249, 21.405], [3.766, 3.255, 17.706], [2.371, 3.241, 19.071], [3.84, 4.78, 15.457], [0.425, 1.497, 23.218], [8.067, 6.75, 21.208], [3.942, 1.434, 19.534], [9.221, 4.92, 19.662], [0.469, 5.18, 16.984], [2.866, 5.0, 23.167], [5.03, 4.91, 17.54], [0.096, 6.744, 21.405], [2.748, 2.183, 15.478], [4.069, 8.601, 19.517], [1.542, 5.164, 18.942], [8.126, 10.024, 19.084], [1.604, 8.596, 18.721], [0.098, 3.247, 21.404], [2.816, 10.246, 21.207], [1.188, 10.575, 16.075], [9.483, 4.995, 21.692], [7.123, 1.83, 12.561], [1.391, 1.296, 18.984], [7.663, 4.246, 15.976], [8.992, 1.483, 19.398], [8.117, 1.501, 23.166], [1.569, 10.246, 22.792], [2.734, 6.82, 18.855], [1.335, 4.538, 15.22], [9.691, 6.672, 17.715], [9.483, 1.498, 21.691], [5.674, 1.497, 23.22], [6.818, 6.748, 22.794], [8.007, 3.348, 19.143], [2.867, 8.497, 23.165], [5.343, 8.767, 17.812], [2.867, 1.499, 23.16], [6.98, 5.131, 18.354], [8.114, 4.998, 23.163], [4.232, 4.998, 21.691], [4.341, 6.902, 17.507], [8.118, 8.498, 23.167], [8.067, 10.249, 21.209], [8.305, 6.664, 19.078], [5.346, 3.248, 21.406], [2.817, 6.748, 21.208], [5.675, 8.5, 23.218], [4.086, 5.136, 19.442], [0.094, 10.246, 21.405], [7.77, 7.368, 14.385], [4.235, 1.497, 21.689], [6.821, 10.248, 22.796], [5.346, 6.749, 21.404], [2.364, 6.301, 12.753], [5.212, 8.06, 12.245], [0.209, 8.342, 17.272], [9.842, 6.535, 13.074], [5.306, 0.728, 15.249], [2.914, 6.813, 14.632], [1.099, 8.913, 12.663], [0.718, 7.078, 11.984], [-0.154, 1.414, 17.259], [5.123, 7.258, 14.045], [0.944, 3.27, 17.564], [6.918, 8.178, 18.822], [9.133, 3.756, 12.384], [6.996, 0.442, 14.149], [1.788, 6.685, 16.901], [3.098, 6.091, 10.835], [9.267, 8.447, 19.672], [0.039, 9.932, 14.233], [6.168, 8.568, 16.012], [6.027, 3.262, 16.612]]}, "run_times": ["melt and quench of 2 cells with the learned potential PET-MAD, 64 runs (164 atoms): 2,116 to 5,305 s each on 4 vCPUs (AMD EPYC, Intel Xeon).", "r²SCAN relaxation, 128 runs (164 atoms): 418 to 20,547 s each on 16 vCPUs (AMD EPYC, Intel Xeon).", "HSE06 single point, 4 runs (164 atoms): 503 to 865 s each on 16 vCPUs (AMD EPYC, Intel Xeon)."]}